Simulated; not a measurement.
{"formula": "NaPtIO6", "space_group": "P-31c", "property": "effective masses", "method": {"name": "r²SCAN without spin–orbit coupling or phonons, as the bare bands' conductivity masses, averaged over each edge's carriers at 300 K", "program": "The DFT code and BoltzTraP2 26.3.1"}, "notes": ["A carrier's mass is the harmonic mean over directions.", "The distance to the next band is the least at one k-point, among the states within 0.1 eV of the edge.", "Spin–orbit coupling on its heavy atoms can change the masses markedly.", "Coordinates of k are in the reciprocal axes of the conventional cell.", "The remaining notes are on the crystal's structure and ground state.", "In our tests on compounds of Rh, Ir, Pd, Pt or Au with oxygen or a halogen, the gap in r²SCAN was typically 30 to 50% narrower than HSE06's, which may itself be too wide."], "caution": "Some of these results are doubtful; see the notes after them.", "structure": {"cell": {"a": 5.169, "c": 10.176}, "sites": [["Na", "2b", 0, 0, 0], ["Pt", "2c", "1/3", "2/3", 0.25], ["I", "2d", "2/3", "1/3", 0.25], ["O", "12i", 0.0144, 0.3718, 0.6459]], "relaxed_in": "r²SCAN", "starting_structure": "a calculated one from the Alexandria database"}, "values": {"electron_mass_mₑ": 3.0, "electron_masses_by_direction_mₑ": {"in the ab plane": 2.3, "along c": 7.2}, "electron_density_of_states_mass_mₑ": 8.8, "effective_density_of_conduction_states_at_300_K_per_cm3": 6.6e+20, "conduction_bottom_at": "near k = (0.29, 0.29, 0.25)", "distance_to_the_next_conduction_band_eV": 0.0, "hole_mass_mₑ": 5.1, "hole_masses_by_direction_mₑ": {"in the ab plane": 4.5, "along c": 7.1}, "hole_density_of_states_mass_mₑ": 14, "effective_density_of_valence_states_at_300_K_per_cm3": 1.3e+21, "valence_top_at": "near k = (0.5, −0.25, 0.42)", "distance_to_the_next_valence_band_eV": 0.0}, "ground_state": {"method": "r²SCAN", "program": "dft", "energy_above_hull_meV_per_atom": 0, "magnetic_order": "none"}, "notes_on_the_results": {"notes": ["HSE06 puts the conduction bottom at Γ, so the electrons' masses may differ from these."], "on_the_method": {"known_error": "We have no test on bands as narrow as its electrons' and holes', whose masses depend strongly on the functional, and whose real carriers often hop as small polarons."}}, "run_times": {"this_property": ["r²SCAN single point with band energies, 2 runs (18 atoms, 48 k-points): 10 s (bands at 2 k-points) and 14 s (bands at 35 k-points) on 4 vCPUs (Intel Xeon).", "r²SCAN single point with band energies, 4 runs (18 atoms, 48 k-points): from 22 s (bands at 253 k-points) to 57 s (bands at 320 k-points) on 16 vCPUs (Intel Xeon), summing to 2.2 min.", "BoltzTraP2, band interpolation and Boltzmann transport (18 atoms, 9 bands, 466 irreducible k-points): 9 s on 4 vCPUs (Intel Xeon).", "Together these used 37 vCPU-minutes."]}}